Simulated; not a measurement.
{"formula": "Sc4RuAl3", "space_group": "P4/mmm", "property": "phonon spectrum", "method": {"name": "harmonic phonons by finite displacements in r²SCAN", "program": "The DFT code for the forces and phonopy 4.13 for the interpolation, with our own scripts for the force constants and sums", "known_error": "In our tests on crystals that r²SCAN makes metals without moments, the entropy at 298 K was typically 2% from the measured one and at worst 13% too low (13 crystals), the highest optical frequency at Γ, without any longitudinal shift, typically 4% and at worst 14% (14), and the zone's boundary wasn't tested."}, "notes": ["The force constants are from frozen waves at 12 distinct wavevectors, on a superlattice that is at least 13 Å across. The softest waves were calculated again with more k-points.", "The electrons are smeared by 0.15 eV, which weakens any anomaly that comes from the Fermi surface.", "The sums over the modes are given whether or not the crystal survives to each temperature, and leave out anharmonicity, thermal expansion and the electrons' part.", "The k-points can move a metal's low modes far: in our tests a denser mesh raised one by half in one metal, and made a large imaginary one real in another.", "An instability that the Fermi surface causes between the calculated wavevectors could be missed, as could a weak one to a uniform strain.", "The Debye temperature is that of a Debye spectrum with the same mean frequency, and can lie far from the usual one, which rests on the sound waves.", "The dispersion's lines are in the reciprocal axes of the conventional cell, and run from Γ up to the wave that doubles the primitive cell. A point with * is interpolated, which is least sure for the lowest branches, and can make a real mode imaginary."], "structure": {"cell": {"a": 3.308, "c": 13.53}, "sites": [["Sc", "2g", 0, 0, 0.1103], ["Sc", "2g", 0, 0, 0.3692], ["Ru", "1c", 0.5, 0.5, 0], ["Al", "1d", 0.5, 0.5, 0.5], ["Al", "2h", 0.5, 0.5, 0.2389]], "relaxed_in": "r²SCAN", "starting_structure": "a calculated one from the Alexandria database"}, "values": {"has_imaginary_modes": false, "highest_frequency_cm-1": 353, "optical_frequencies_at_gamma_cm-1": [102, 112, 112, 114, 114, 147, 189, 189, 194, 194, 197, 262, 262, 269, 272, 284, 284, 291, 291, 297, 323], "frequencies_at_zone_boundary_cm-1": {"R": [38, 98, 118, 130, 142, 162, 168, 173, 176, 177, 183, 196, 223, 237, 252, 254, 264, 269, 269, 313, 324, 324, 334, 353], "Z": [50, 54, 54, 61, 61, 81, 149, 158, 158, 162, 162, 204, 204, 227, 233, 263, 263, 284, 284, 291, 291, 291, 294, 321], "X": [65, 85, 91, 141, 162, 164, 168, 170, 173, 186, 192, 195, 205, 217, 255, 267, 268, 271, 290, 296, 305, 340, 341, 347], "M": [114, 114, 150, 161, 161, 172, 172, 186, 205, 214, 214, 219, 245, 245, 268, 277, 279, 293, 305, 305, 336, 336, 348, 348], "A": [118, 118, 146, 146, 150, 188, 188, 193, 194, 208, 208, 223, 246, 246, 268, 275, 284, 294, 305, 305, 336, 336, 347, 347]}, "dispersion_cm-1": {"(ζ, 0, 0)": {"ζ = 0": [0, 0, 0, 102, 112, 112, 114, 114, 147, 189, 189, 194, 194, 197, 262, 262, 269, 272, 284, 284, 291, 291, 297, 323], "ζ = 1/8*": [55, 57, 74, 75, 85, 124, 126, 145, 160, 168, 186, 195, 215, 219, 230, 262, 270, 281, 284, 287, 290, 300, 301, 321], "ζ = 1/4": [54, 72, 104, 111, 120, 136, 150, 155, 168, 180, 192, 195, 206, 211, 249, 261, 271, 276, 277, 284, 303, 315, 317, 329], "ζ = 3/8*": [72, 78, 92, 140, 144, 156, 170, 171, 175, 177, 186, 187, 208, 224, 254, 258, 270, 271, 279, 298, 310, 325, 333, 346], "ζ = 1/2": [65, 85, 91, 141, 162, 164, 168, 170, 173, 186, 192, 195, 205, 217, 255, 267, 268, 271, 290, 296, 305, 340, 341, 347]}, "(ζ, ζ, 0)": {"ζ = 0": [0, 0, 0, 102, 112, 112, 114, 114, 147, 189, 189, 194, 194, 197, 262, 262, 269, 272, 284, 284, 291, 291, 297, 323], "ζ = 1/8*": [58, 67, 84, 94, 114, 121, 125, 130, 179, 180, 195, 198, 209, 214, 237, 265, 270, 270, 288, 293, 297, 299, 306, 318], "ζ = 1/4": [93, 100, 124, 134, 139, 145, 161, 162, 173, 177, 203, 213, 216, 217, 244, 276, 282, 287, 291, 302, 310, 315, 315, 321], "ζ = 3/8*": [110, 134, 147, 151, 155, 164, 166, 183, 185, 199, 209, 209, 219, 237, 263, 276, 288, 294, 307, 320, 324, 327, 328, 337], "ζ = 1/2": [114, 114, 150, 161, 161, 172, 172, 186, 205, 214, 214, 219, 245, 245, 268, 277, 279, 293, 305, 305, 336, 336, 348, 348]}, "(0, 0, ζ)": {"ζ = 0": [0, 0, 0, 102, 112, 112, 114, 114, 147, 189, 189, 194, 194, 197, 262, 262, 269, 272, 284, 284, 291, 291, 297, 323], "ζ = 1/8*": [14, 14, 16, 99, 99, 99, 126, 126, 148, 185, 185, 197, 197, 200, 262, 262, 262, 278, 284, 284, 291, 291, 297, 322], "ζ = 1/4*": [29, 29, 32, 86, 86, 93, 138, 138, 148, 178, 178, 201, 201, 207, 252, 262, 262, 284, 284, 284, 291, 291, 296, 322], "ζ = 3/8*": [43, 43, 44, 72, 72, 85, 149, 149, 149, 169, 169, 203, 203, 218, 242, 263, 263, 284, 284, 288, 291, 291, 295, 322], "ζ = 1/2": [50, 54, 54, 61, 61, 81, 149, 158, 158, 162, 162, 204, 204, 227, 233, 263, 263, 284, 284, 291, 291, 291, 294, 321]}}, "density_of_states": {"bin_width_cm-1": 20, "percent_of_modes": [0, 0, 1, 2, 4, 6, 6, 7, 10, 10, 9, 5, 3, 11, 7, 10, 9, 1]}, "mean_frequency_cm-1": 216, "mean_frequency_by_element_cm-1": {"Sc": 212, "Ru": 149, "Al": 243}, "debye_temperature_of_the_mean_frequency_K": 414, "widest_gap_cm-1": 0, "zero_point_energy_meV_per_atom": 40.2, "vibrational_free_energy_meV_per_atom": {"50 K": 40, "100 K": 38, "200 K": 24, "298 K": 1, "600 K": -112, "1000 K": -322}, "vibrational_entropy_J_per_K_mol_atoms": {"50 K": 1.6, "100 K": 7.0, "200 K": 18.5, "298 K": 27.1, "600 K": 43.7, "1000 K": 56.2}, "isochoric_heat_capacity_J_per_K_mol_atoms": {"50 K": 4.0, "100 K": 12.3, "200 K": 20.2, "298 K": 22.6, "600 K": 24.3, "1000 K": 24.7}, "isochoric_specific_heat_at_298_K_J_per_g_K": 0.5, "mean_on_site_force_constant_N_per_m": {"Sc": 133, "Ru": 144, "Al": 104}, "rms_displacement_along_one_axis_at_298_K_Å": {"Sc": 0.081, "Ru": 0.072, "Al": 0.094}, "rms_displacement_along_one_axis_at_0_K_Å": {"Sc": 0.046, "Ru": 0.036, "Al": 0.055}, "rms_displacement_by_axis_at_298_K_Å": {"Sc": {"c": 0.087, "perpendicular to c": 0.079}, "Ru": {"c": 0.087, "perpendicular to c": 0.063}, "Al": {"c": 0.092, "perpendicular to c": 0.096}}}, "ground_state": {"method": "r²SCAN", "program": "dft", "energy_above_hull_meV_per_atom": 2, "magnetic_order": "none"}, "notes_on_the_results": {"notes": ["The zone's boundary is listed only where a wave doubles the cell. The softest mode there has 51% of its kinetic energy on Sc and 49% on Al. Al moves furthest.", "The spectrum has no gap wider than 6 cm⁻¹."]}, "run_times": {"this_property": ["r²SCAN single point (8 atoms, 576 k-points): 26 s on 4 vCPUs (Intel Xeon).", "r²SCAN single point, 59 runs: from 11 s (8 atoms, 2,048 k-points) to 5.5 min (16 atoms, 1,024 k-points) on 16 vCPUs, summing to 95 min.", "phonopy, phonon spectrum and thermal properties from given force constants (8 atoms): 2 s on 4 vCPUs (AMD EPYC).", "phonopy, phonon density of states from given force constants (8 atoms): 2 s on 4 vCPUs (AMD EPYC).", "phonopy, phonon dispersion from given force constants (8 atoms): 2 s on 4 vCPUs (AMD EPYC).", "Together these used 25 vCPU-hours."]}}